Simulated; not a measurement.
{"reaction": "AsCl3 + H2O → AsCl2(OH) + HCl", "what": "Exchange of Cl in arsenic trichloride with H2O, in the gas", "ligands": {"OH": "hydroxo"}, "about": "Each species is calculated as one uncharged molecule in vacuum, in its lowest form found, whatever its form in a real solid, liquid or vapour. Molecules are chosen to fill series, and some have never been made.", "series": ["Exchange of Cl in MCl3 with H2O, in the gas", "Exchange of X in AsX3 with H2O, in the gas", "Exchange of Cl in AsCl3 with a co-reactant, in the gas"], "method": {"program": "The DFT code, in Gaussian basis sets, with all electrons and scalar relativity (X2C).", "structures": "Shapes, conformers and spins were searched with the learned potential OrbMol-v2. The lowest few of each spin were then relaxed in PBE0-D3(BJ), which also gave the harmonic vibrations. That used x2c-TZVPPall on C and H, and the energies' basis on other atoms.", "energies": "Single points on those structures, each with a search for lower electronic states, in x2c-TZVPPall (quadruple zeta from K on) with added diffuse functions, and with no counterpoise correction. Open shells are unrestricted, and so is a singlet where that lowers it. Each species has the spin that is lowest in ωB97M-V, which is the main method. ωB97M(2) is a double hybrid.", "CCSD(T)": "On restricted Hartree–Fock orbitals, in x2c-TZVPPall, plus MP2's change on going to x2c-QZVPPall with added diffuse functions. Hf to Hg instead have cc-pwCVTZ-PP and cc-pwCVQZ-PP, with core potentials. The valence is correlated, with any shells just under it, and the rest is frozen. It isn't extrapolated to a complete basis.", "thermal_terms": "An ideal gas at 1 bar, of rigid rotors with PBE0-D3(BJ)'s unscaled harmonic vibrations. The entropy of modes under about 100 cm⁻¹ is damped by Grimme's formula. Only one conformer counts, so entropies and free energies of floppy molecules are rough. All the methods share these terms, and the spin–orbit shift.", "charges_and_bond_orders": "Intrinsic charges and spin populations come from the DFT code's own form of intrinsic atomic orbitals, and bond orders are Wiberg–Mayer indices in similar orbitals.", "spin_orbit_coupling": "Only degenerate radicals' first-order lowering is counted, from their PBE0 orbitals, or for a free atom from the DFT code's built-in PBE atom."}, "check_against_measurements": "This reaction counts as unchecked, as the check had too few cases like it. On 30 measured exchange enthalpies (nearly all the mean, per ligand, of replacing all of a centre's halides, methyls or hydrides with HF or water), ωB97M-V is off by a mean of 5 kJ/mol (11%), and passes the marks that were set beforehand.", "check_of_the_search": "Of 139 random reactions that were searched again, with 2.5 times the effort and other random starts, 0 of 263 species and 2 of 32 saddles came out over 4 kJ/mol lower. The largest fall in a barrier was 41 kJ/mol (13%). The reaction enthalpies moved by a mean of 0.1 kJ/mol (0.04%). That leaves out 1 whose repeat hadn't ended.", "products_less_reactants": {"enthalpy_at_298_K_kJ_per_mol": {"ωB97M-V": 12.6, "PBE0-D3(BJ)": 20.0, "r²SCAN-D4": 15.5, "ωB97M(2)": 10.6, "CCSD(T)": 13.7}, "agreement": "The 5 values agree on its sign. They span 9 kJ/mol, or 74% of ωB97M-V's.", "its_parts_kJ_per_mol": {"ωB97M-V electronic energy": 19.5, "spin–orbit shift": 0.0, "PBE0-D3(BJ) zero-point energy": -5.9, "heating to 298 K": -0.9}, "PBE0-D3(BJ)_entropy_at_298_K_J_per_mol_K": 3, "ωB97M-V_Gibbs_energy_at_1_bar_kJ_per_mol": {"298 K": 12, "500 K": 11, "700 K": 10}, "D3(BJ)_dispersion's_part_of_PBE0's_value_kJ_per_mol": 1.7}, "barrier": {"path": "One step, in the reactant's spin, in which one molecule of the co-reactant binds to the centre, and passes a hydrogen to the leaving ligand's donor atom. No other mechanism was searched, and one may be faster. Any complex of the two reactants isn't calculated here. Where a Lewis acid meets a base such as NH3 or H2O, the barrier from their complex can be higher by 100 kJ/mol or more.", "search": "It's the lowest found in 16 tries with the learned potential OrbMol-v2, refined in PBE0-D3(BJ). It was followed downhill to both sides in PBE0-D3(BJ) too.", "check_against_measurements": "This kind of step is unchecked, as the check had no such case. A check on 9 measured activation energies (of β-hydride elimination from alkyls of B, Al and Ga, and of the decay of SiH4, Si2H6 and GeH4) missed its marks, as only 5 gave a saddle in PBE0. With ωB97M-V added for such saddles, 9 of the same cases give one, and ωB97M-V is off by a mean of 10 kJ/mol (6.3%), and most on Si2H6, whose saddle lies under its products. Its changes between like molecules are 83% off, and too few are clear for a verdict.", "from_the_separate_reactants_to_the_saddle_without_tunnelling": {"enthalpy_at_298_K_kJ_per_mol": {"ωB97M-V": 61.8, "PBE0-D3(BJ)": 55.0, "r²SCAN-D4": 47.7, "ωB97M(2)": 65.6, "CCSD(T)": 70.6}, "agreement": "The 5 values agree on its sign. They span 23 kJ/mol, or 37% of ωB97M-V's.", "its_parts_kJ_per_mol": {"ωB97M-V electronic energy": 66.5, "spin–orbit shift": 0.0, "PBE0-D3(BJ) zero-point energy": 1.2, "heating to 298 K": -5.9}, "PBE0-D3(BJ)_entropy_at_298_K_J_per_mol_K": -145, "ωB97M-V_Gibbs_energy_at_1_bar_kJ_per_mol": {"298 K": 105, "500 K": 135, "700 K": 166}, "D3(BJ)_dispersion's_part_of_PBE0's_value_kJ_per_mol": -6.8}, "saddle_in_PBE0-D3(BJ)": {"imaginary_wavenumber_cm⁻¹": 198, "breaking": [{"bond": "O–H", "length_Å": 1.096, "order": 0.51}, {"bond": "As–Cl", "length_Å": 2.723, "order": 0.28}], "forming": [{"bond": "Cl–H", "length_Å": 1.689, "order": 0.35}, {"bond": "As–O", "length_Å": 1.939, "order": 0.58}], "moving_hydrogen's_intrinsic_charge_e": 0.35, "centre's_intrinsic_charge_e": 0.99, "atoms_Å": "As 0.000 0.000 0.000; Cl -0.934 -1.926 -0.590; Cl 0.195 0.795 -1.998; Cl 0.071 2.512 1.047; O -1.765 0.720 0.351; H -1.350 1.687 0.659; H -2.311 0.762 -0.446"}}, "rates": {"method": "Transition-state theory for this one path, with no tunnelling or recrossing, for a free precursor molecule in 100 Pa of the co-reactant. It's capped where the step or its reverse would outrun the collisions of hard spheres 5 Å across. Where the two bind by over about 90 kJ/mol, most of the precursor can be held as their complex, and reacts more slowly than this. It's the forward rate alone, in the high-pressure limit, so a small molecule at a reactor's pressure can be far slower, and a surface far faster. The rates aren't checked against measurements, and an error of 10 kJ/mol changes one 8-fold at 300 °C. The methods share their entropies, whose error can be tenfold too, and isn't in the spread.", "200 °C": {"log10_of_the_rate_per_s": {"ωB97M-V": -4.5, "PBE0-D3(BJ)": -3.8, "r²SCAN-D4": -2.9, "ωB97M(2)": -4.9, "CCSD(T)": -5.5}, "spread_across_methods_in_powers_of_ten": 2.5, "in_ωB97M-V": {"set_by": "the saddle", "ΔH_kJ_per_mol": 61, "log10_of_the_prefactor_of_exp(−ΔH/RT)_per_s": 2.3}}, "300 °C": {"log10_of_the_rate_per_s": {"ωB97M-V": -3.3, "PBE0-D3(BJ)": -2.6, "r²SCAN-D4": -2.0, "ωB97M(2)": -3.6, "CCSD(T)": -4.1}, "spread_across_methods_in_powers_of_ten": 2.1, "in_ωB97M-V": {"set_by": "the saddle", "ΔH_kJ_per_mol": 62, "log10_of_the_prefactor_of_exp(−ΔH/RT)_per_s": 2.3}}, "400 °C": {"log10_of_the_rate_per_s": {"ωB97M-V": -2.4, "PBE0-D3(BJ)": -1.9, "r²SCAN-D4": -1.3, "ωB97M(2)": -2.7, "CCSD(T)": -3.1}, "spread_across_methods_in_powers_of_ten": 1.8, "in_ωB97M-V": {"set_by": "the saddle", "ΔH_kJ_per_mol": 62, "log10_of_the_prefactor_of_exp(−ΔH/RT)_per_s": 2.4}}}, "species": [{"species": "AsCl3", "name": "arsenic trichloride", "formula": "AsCl3", "spin": "singlet", "starts_relaxed": {"by the learned potential": 16, "by DFT, until clearly higher": 3}, "in_PBE0-D3(BJ)": {"bonds_to_the_centre": [{"ligand": "Cl", "count": 3, "distances_Å": {"As–Cl": 2.168}, "bond_order": 0.92, "relaxed_force_constant_N_per_m": 226, "ligand's_intrinsic_charge_e": -0.27}], "angles_degrees": {"Cl–As–Cl": [99]}, "centre's_charge_e": {"intrinsic": 0.81, "Bader": 1.39}, "dipole_moment_D": 1.55, "highest_filled_level_eV": -8.65, "orbital_gap_eV": 6.75, "zero_point_energy_kJ_per_mol": 10.1, "entropy_at_298_K_J_per_mol_K": 327, "strongest_harmonic_infrared_bands_[cm⁻¹,km/mol]": [[149, 1], [191, 2], [393, 188], [421, 18]], "atoms_Å": "As 0.000 0.000 0.000; Cl -1.439 -0.730 -1.449; Cl 1.756 0.102 -1.268; Cl -0.548 2.098 0.014"}}, {"species": "H2O", "name": "water", "formula": "H2O", "smiles": "O", "spin": "singlet"}, {"species": "AsCl2(OH)", "name": "dichloro(hydroxy)arsine", "formula": "HAsCl2O", "spin": "singlet", "starts_relaxed": {"by the learned potential": 24, "by DFT, until clearly higher": 3}, "in_PBE0-D3(BJ)": {"bonds_to_the_centre": [{"ligand": "Cl", "count": 2, "distances_Å": {"As–Cl": 2.186}, "bond_order": 0.88, "relaxed_force_constant_N_per_m": 215, "ligand's_intrinsic_charge_e": -0.31}, {"ligand": "OH", "count": 1, "distances_Å": {"As–O": 1.752}, "bond_order": 0.89, "relaxed_force_constant_N_per_m": 390, "ligand's_intrinsic_charge_e": -0.37}], "angles_degrees": {"Cl–As–Cl": [98], "Cl–As–O": [100]}, "centre's_charge_e": {"intrinsic": 1.0, "Bader": 1.56}, "dipole_moment_D": 0.76, "highest_filled_level_eV": -8.7, "orbital_gap_eV": 7.14, "zero_point_energy_kJ_per_mol": 43.0, "entropy_at_298_K_J_per_mol_K": 331, "strongest_harmonic_infrared_bands_[cm⁻¹,km/mol]": [[319, 93], [381, 122], [709, 116], [965, 72], [3839, 85]], "atoms_Å": "As 0.000 0.000 0.000; Cl -1.016 -1.892 0.407; Cl -1.592 0.943 -1.164; O -0.246 0.802 1.538; H -1.162 0.782 1.838"}}, {"species": "HCl", "name": "hydrogen chloride", "formula": "HCl", "smiles": "Cl", "spin": "singlet"}], "run_times": ["search over shapes, conformers and spins, with the learned potential OrbMol-v2, 4 runs (2 to 5 atoms): 9 to 18 s each on 4 vCPUs (AMD EPYC).", "PBE0-D3(BJ) relaxations and vibrations, in the DFT code, 4 runs (2 to 5 atoms): 4 to 169 s each on 4 vCPUs (AMD EPYC).", "single points in four functionals, with PBE0's charges and bond orders, in the DFT code, 5 runs (2 to 7 atoms): 8 to 68 s each on 4 vCPUs (AMD EPYC).", "CCSD(T) in a triple-zeta basis, and MP2 in a quadruple-zeta one, in the DFT code, 3 runs (4 to 7 atoms): 9 to 49 s each on 8 vCPUs (AMD EPYC).", "CCSD(T) in a triple-zeta basis, and MP2 in a quadruple-zeta one, in the DFT code, 2 runs (2 to 3 atoms): 3 s each on 4 vCPUs (AMD EPYC).", "search for the saddle point, with the learned potential OrbMol-v2 (7 atoms): 83 s on 4 vCPUs (AMD EPYC).", "PBE0-D3(BJ) saddle search and vibrations, in the DFT code (7 atoms): 287 s on 4 vCPUs (AMD EPYC)."]}